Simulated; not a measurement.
{"formula": "VOF3", "space_group": "Cm", "property": "spin–orbit splittings at the band edges", "method": {"name": "r²SCAN with spin–orbit coupling", "program": "dft", "known_error": "In our tests on 11 semiconductors with no atom heavier than tellurium, r²SCAN's split-off energies were typically 5% under the measured ones (in Carrier and Wei, arXiv:cond-mat/0403409), while its gaps are usually too narrow, and its spin splittings have had only one test against measurement (Sakano et al., arXiv:1205.3005)."}, "notes": ["The bands, and so the gap, were made self-consistent with spin–orbit coupling, with no atom moved.", "Coordinates of k are in the reciprocal axes of the conventional cell.", "The remaining notes are on the crystal's structure and ground state.", "In our tests on thirteen oxides of pentavalent V, the gap in r²SCAN was from 13% narrower than the measured one to 30% wider, and more often wider."], "structure": {"cell": {"a": 12.159, "b": 7.832, "c": 5.564, "beta": 114.31}, "sites": [["V", "2a", 0, 0, 0], ["V", "2a", 0.2467, 0, 0.6805], ["V", "2a", 0.4959, 0, 0.4853], ["V", "2a", 0.7463, 0, 0.2443], ["O", "2a", 0.0975, 0, 0.2986], ["O", "2a", 0.3477, 0, 0.5644], ["O", "2a", 0.5906, 0, 0.7789], ["O", "2a", 0.8361, 0, 0.5422], ["F", "2a", 0.0897, 0, 0.8193], ["F", "2a", 0.3338, 0, 0.0194], ["F", "2a", 0.5935, 0, 0.3017], ["F", "2a", 0.8498, 0, 0.0795], ["F", "4b", 0.2032, 0.2123, 0.6583], ["F", "4b", 0.209, 0.2862, 0.1666], ["F", "4b", 0.457, 0.2881, 0.9285], ["F", "4b", 0.4576, 0.2132, 0.4072]], "relaxed_in": "r²SCAN+rVV10", "starting_structure": "a calculated one from the Materials Project"}, "values": {"r²SCAN_gap_without_the_coupling_eV": 3.37, "r²SCAN_gap_with_the_coupling_eV": 3.37, "valence_top_at": "zone-boundary point k = (1, 0, −0.5)", "conduction_bottom_at": "zone-boundary point k = (1, 0, −0.5)", "valence_spin_splitting_meV": 0, "valence_spin_splitting_coefficient_α_eV_Å": "under 0.05", "conduction_spin_splitting_meV": 0, "conduction_spin_splitting_coefficient_α_eV_Å": "under 0.05"}, "ground_state": {"method": "r²SCAN+rVV10", "program": "dft", "energy_above_hull_meV_per_atom": 17, "magnetic_order": "none"}, "notes_on_the_results": {"notes": ["Without the coupling, neither edge is a threefold level that lies clear of the other bands, so no split-off energy is given.", "Spins at the valence edge: the band's two branches lie within 1 meV of each other. Near the zone-boundary point k = (1, 0, −0.5) they have no splitting that is linear in k, or one with a coefficient under 0.05 eV Å.", "Spins at the conduction edge: the band's two branches lie within 1 meV of each other. Near the zone-boundary point k = (1, 0, −0.5) they have no splitting that is linear in k, or one with a coefficient under 0.05 eV Å. The fit gives about 0.009, which is too small to be resolved here.", "The remaining notes are on the crystal's structure and ground state.", "The crystal's relaxation began in space group P1 with 20 atoms in the primitive cell, and ended within 0.03 Å of the higher symmetry of space group Cm.", "The crystal lies 17 meV per atom above another structure of this formula, one from our own calculations in space group P2_1/c."]}, "run_times": {"this_property": ["r²SCAN single point (20 atoms, 36 k-points): 15 s on 4 vCPUs (AMD EPYC).", "r²SCAN single point (20 atoms, 175 k-points): 16 s on 16 vCPUs (AMD EPYC).", "r²SCAN single point with band energies, 3 runs (20 atoms, 36 k-points): from 9 s (bands at 24 k-points) to 20 s (bands at 162 k-points) on 16 vCPUs (AMD EPYC), summing to 40 s.", "r²SCAN+SOC single point with band energies (20 atoms, 36 k-points, with a search for the band edges over many further k-points): 52 s on 16 vCPUs (AMD EPYC).", "Together these used 30 vCPU-minutes."]}}